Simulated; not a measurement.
{"formula": "WMo", "space_group": "Fd-3m", "property": "dilute substitutional solute", "of": {"solute": "Hf"}, "method": {"name": "r²SCAN supercell, relaxed in a fixed cell and corrected for its strain", "program": "dft", "known_error": "In pure non-magnetic metals, plain r²SCAN missed 22 measured heats of solution by 0.13 eV on average and up to 0.5, 32 changes of volume by 0.6 Å³ and up to 3.8, with transition metals' the worst, and 18 bindings with a vacancy by 0.07 eV and up to 0.2, and all three heats at saturation were 0.3 to 0.7 eV too high; no compound was checked."}, "notes": ["One atom of Hf took the place of one of Mo or W in a supercell of 64 atoms that repeats every 10.9 Å, and the atoms were relaxed in the fixed cell. Each of two unlike sites was calculated.", "No site between the atoms was calculated. Each relaxation kept its starting symmetry, so a lower form with less would have been missed. Zero-point motion and the entropy of vibrations are left out.", "The values leave out spin–orbit coupling."], "values": {"replaces": "Mo", "heat_of_solution_from_its_element_eV": -0.38, "chemical_potential_of_the_replaced_atom_for_that_heat_from_its_element_eV": 0.0, "heat_of_solution_at_saturation_eV": 0.11, "change_of_volume_Å3_per_solute_atom": 3.8, "strongest_binding_with_a_neighbouring_vacancy_eV": 0.09, "that_vacancy_is_of": "W"}, "structure": {"origin_choice": 2, "cell": {"a": 6.32}, "sites": [["W", "8a", 0.125, 0.125, 0.125], ["Mo", "8b", 0.375, 0.375, 0.375]], "relaxed_in": "r²SCAN", "starting_structure": "an ordered model of a disordered alloy, made by putting other elements into a structure from the Materials Project or the Crystallography Open Database and relaxing it with the learned potential PET-OMat"}, "ground_state": {"method": "r²SCAN", "program": "dft", "energy_above_hull_meV_per_atom": 7, "magnetic_order": "none"}, "notes_on_the_results": {"notes": ["Its heat of solution on Mo is −0.38 eV, counted from hcp Hf (space group P6_3/mmc), so dissolving it gives off heat. That is for the growth of the host that favours the solute most, with a chemical potential, counted from the element at 0 K, of 0.00 eV for Mo, in equilibrium with solid W₇Mo from Alexandria. It would be −0.19 eV on W, in the growth that favours each. At saturation the heat on Mo is 0.11 eV, with chemical potentials, counted from the elements at 0 K, of −0.49 eV for Hf and 0.00 eV for Mo, in equilibrium with solid W₇Mo from Alexandria and solid HfMo₂ from the Materials Project. That heat depends on how stable solid W₇Mo really is, for which only a predicted structure was used. The higher that is, the less dissolves.", "Relaxing moves the nearest atoms: 10 W by 0.02 Å outwards on average; 4 Mo by 0.03 Å outwards on average. By the cell's stress and the host's bulk modulus, each atom of Hf would swell the crystal by 3.8 Å³, or 24% of a mean atom's volume. No moment was put on the solute.", "Its binding energy with a vacancy of W at 2.74 Å is 0.09 eV, so they attract. There the Hf, which is on Mo, moves 0.17 Å towards the empty site. With other neighbours it is 0.02 eV for Mo at 2.74 Å and −0.43 eV for W at 3.16 Å. Each is counted from the solute and the vacancy in cells of their own, with every cell corrected for its strain. A lone vacancy takes 3.27 eV on Mo and 3.37 eV on W, in the growth for which the heat of solution is given.", "The remaining notes are on the crystal's structure and ground state.", "The crystal lies 7 meV per atom above another structure of this formula, one from OQMD in space group Pm-3m."]}, "run_times": {"this_property": ["Choice of a supercell: 4 s on 16 vCPUs (AMD EPYC).", "r²SCAN single point, 3 runs (4 atoms, 3,456 k-points): 6 to 9 s each on 4 vCPUs (AMD EPYC), summing to 24 s.", "r²SCAN single point, 14 runs: from 54 s (64 atoms, 3×3×3 k-mesh, spin-polarised) to 5.5 min (63 atoms, 6×6×6 k-mesh) on 16 vCPUs (AMD EPYC), summing to 29 min.", "r²SCAN relaxation in a fixed cell, 14 runs (3×3×3 k-mesh): from 28 s (64 atoms, 3 steps) to 1.9 min (63 atoms, 5 steps) on 16 vCPUs (AMD EPYC), summing to 12 min.", "Together these used 11 vCPU-hours.", "Its runs, timed or not, include those on the perfect crystal, but not any shared ones behind its elements' energies and its competing phases."]}}